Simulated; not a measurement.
{"formula": "Pd2RhSn", "space_group": "P4/mmm", "property": "Mössbauer parameters", "of": {"nucleus": "119Sn"}, "method": {"name": "r²SCAN", "program": "dft", "known_error": "In our tests its isomer shifts missed 27 measured ones by 0.12 mm/s on average, and its splittings were typically a quarter off, and too large for tin(II)."}, "notes": ["The parameters are for atoms at rest. Velocities are for the γ ray of 23.87 keV. The splitting has the sign of eQVzz, for the excited level's tabulated quadrupole moment Q of −132 mb (Stone, IAEA, INDC(NDS)-0833, 2021).", "The isomer shift is against CaSnO₃ or SnO₂, from the density at the nucleus by a straight line that is fitted to the measured shifts of 27 sites. How well it ranks similar crystals hasn't been tested.", "Spin–orbit coupling is left out, which can move the gradients at and beside Sn. In our tests it moved some heavy elements' by next to nothing, and Bi's in Bi₂Se₃ by over half."], "structure": {"cell": {"a": 3.923, "c": 4.081}, "sites": [["Pd", "2e", 0, 0.5, 0.5], ["Rh", "1a", 0, 0, 0], ["Sn", "1c", 0.5, 0.5, 0]], "relaxed_in": "r²SCAN", "starting_structure": "a calculated one from the Alexandria database"}, "values": {"sites": {"Sn": {"isomer_shift_mm_per_s": 1.56, "quadrupole_splitting_mm_per_s": -0.31, "Vzz_1e21_V_per_m2": 3.73, "asymmetry": 0, "Vzz_axis": "along c"}}}, "ground_state": {"method": "r²SCAN", "program": "dft", "energy_above_hull_meV_per_atom": 72, "magnetic_order": "none"}, "notes_on_the_results": {"notes": ["By Löwdin's projections, Sn's valence shell holds 1.38 s and 2.55 p electrons, of which the p orbital along the axis of Vzz holds 0.85 electrons, and the two across it 0.85 each on average. These counts move charge from anions to cations, so they compare only between sites with like neighbours, and to about 0.03 electron. In our tests an imbalance of under 0.2 electron followed the gradient poorly. In a few test crystals an s electron was worth about +3.6 mm/s of shift, and a p electron −0.4."]}, "run_times": {"this_property": ["r²SCAN single point with electric field gradients (4 atoms, 15,200 k-points): 11 s on 16 vCPUs (AMD EPYC).", "r²SCAN single point with electric field gradients (4 atoms, 6,300 k-points): 22 s on 4 vCPUs (AMD EPYC).", "r²SCAN single point (4 atoms, 3,168 k-points): 17 s on 4 vCPUs (AMD EPYC).", "Together these used 5.5 vCPU-minutes."]}}